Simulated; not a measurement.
{"formula": "Sc2CF2", "space_group": "R-3m", "property": "lattice thermal conductivity", "of": {"temperature_K": 300}, "method": {"name": "the phonons' Boltzmann equation with three-phonon, four-phonon and isotope scattering, and wave-like tunnelling between branches, on forces from r²SCAN+rVV10", "program": "The DFT code, phono3py 4.13 and FourPhonon 1.3, with our own scripts for the force constants", "known_error": "In our test of r²SCAN+rVV10 near 300 K on 14 crystals of layers or chains, and none of molecules, it was typically a factor of 1.4 from the measured value, and mostly too high."}, "notes": ["The conductivity is a mean over directions, for the perfect lattice as it is at 0 K, whether or not that survives to this temperature.", "The force constants were fitted to the forces in 114 randomly displaced supercells, with Born charges found by perturbation theory with r²SCAN.", "Across weak bonds the value is the least sure: in three layered crystals, other random supercells moved it by 11 to 24%, and the ratio of the best direction to the worst by up to 37%.", "The strongest bonds set the cubic forces' share, which says little of a loosely held atom.", "The carriers' medians are weighted by the heat that each mode carries, and that of the free path needn't be the product of the other two. These medians follow whichever modes still carry the heat, so more scattering can raise them.", "The carriers' speed along a direction is only its part that way, and the figures that name no direction are of the mean.", "Branches are counted from the lowest at each wavevector.", "The phonons' mesh has 2,601 wavevectors, and a listed mode's share of the heat is that of all its equivalent wavevectors together. The modes nearest Γ also stand for the longer waves that the mesh misses, so their shares, and those of the lowest frequencies, depend on the mesh.", "Tunnelling between branches is in the conductivity, and is left out of the shares of the heat and of the medians.", "The grains' walls are taken to scatter every phonon. The values by axis within one grain include tunnelling.", "The crystal is taken as perfectly ordered, and any mixing of its elements on one kind of site, as in a solid solution, would usually lower the conductivity, and greatly if their masses differ widely.", "Wavevectors q are in the reciprocal axes of the conventional cell.", "The remaining notes are on the crystal's structure and ground state.", "The gap in r²SCAN+rVV10 is typically 20 to 30% too narrow, by our tests."], "caution": "Some of these results are doubtful; see the notes after them.", "values": {"conductivity_W_per_m_K": 21, "conductivity_by_axis_W_per_m_K": {"a": 30, "b": 30, "c": 3.4}, "isotopically_pure_conductivity_W_per_m_K": 21, "conductivity_in_100_nm_grains_W_per_m_K": 14, "conductivity_by_axis_within_one_100_nm_grain_W_per_m_K": {"a": 20, "b": 20, "c": 2.3}, "frequency_below_which_heat_is_carried_in_100_nm_grains_cm-1": {"50%": 147, "90%": 270}, "percent_of_heat_by_the_lowest_three_branches_in_100_nm_grains": 77, "lattice_thermal_diffusivity_mm2_per_s": 8.3, "isochoric_heat_capacity_MJ_per_m3_K": 2.56, "heat_carriers": {"median_free_path_nm": 39, "median_speed_km_per_s": 4.5, "median_lifetime_ps": 7.6, "percent_of_heat_capacity_that_carries_half_the_heat": 2.8}, "heat_carriers_along_the_best_direction": {"median_speed_km_per_s": 3.9, "median_lifetime_ps": 7.5, "percent_of_heat_capacity_that_carries_half_the_heat": 1.8}, "heat_carriers_along_the_worst_direction": {"median_speed_km_per_s": 1.9, "median_lifetime_ps": 13, "percent_of_heat_capacity_that_carries_half_the_heat": 0.45}, "frequency_below_which_heat_is_carried_cm-1": {"50%": 116, "90%": 238}, "percent_of_heat_by_frequency_cm-1": {"0 to 50": 12, "50 to 100": 27, "100 to 150": 26, "150 to 200": 14, "200 to 250": 12, "250 to 300": 2, "300 to 350": 1, "over 350": 5}, "percent_of_heat_by_branch": {"1": 28, "2": 25, "3": 31, "4": 7, "5": 3, "6": 0, "7 to 15": 7}, "modes_that_carry_the_most_heat": [{"branch": 3, "at": "q = (1/17, 0, 0)", "equivalent_wavevectors": 6, "frequency_cm-1": 58, "speed_km_per_s": 8.3, "lifetime_ps": 27, "percent_of_heat": 2.6}, {"branch": 2, "at": "q = (1/17, 0, 0)", "equivalent_wavevectors": 6, "frequency_cm-1": 36, "speed_km_per_s": 5.2, "lifetime_ps": 64, "percent_of_heat": 2.5}, {"branch": 3, "at": "q = (1/17, 0, 1/3)", "equivalent_wavevectors": 6, "frequency_cm-1": 59, "speed_km_per_s": 8.1, "lifetime_ps": 28, "percent_of_heat": 2.1}, {"branch": 2, "at": "q = (0, 1/17, 1/3)", "equivalent_wavevectors": 6, "frequency_cm-1": 38, "speed_km_per_s": 4.9, "lifetime_ps": 73, "percent_of_heat": 2.0}, {"branch": 3, "at": "q = (0, 1/17, 1/3)", "equivalent_wavevectors": 6, "frequency_cm-1": 59, "speed_km_per_s": 8.2, "lifetime_ps": 20, "percent_of_heat": 1.6}, {"branch": 3, "at": "q = (1/17, 1/17, 1/3)", "equivalent_wavevectors": 12, "frequency_cm-1": 100, "speed_km_per_s": 7.9, "lifetime_ps": 12, "percent_of_heat": 1.4}, {"branch": 3, "at": "q = (1/17, 0, 2/3)", "equivalent_wavevectors": 6, "frequency_cm-1": 61, "speed_km_per_s": 7.7, "lifetime_ps": 23, "percent_of_heat": 1.2}, {"branch": 3, "at": "q = (1/17, 1/17, 2/3)", "equivalent_wavevectors": 12, "frequency_cm-1": 100, "speed_km_per_s": 7.7, "lifetime_ps": 12, "percent_of_heat": 1.2}], "heat_capacity_weighted_anharmonic_linewidth_percent_of_frequency": 1.2, "cubic_forces_at_classical_thermal_displacements_percent_of_harmonic": 15, "four_phonon_percent_of_heat_carrying_phonons_scattering": 7, "tunnelling_percent_of_conductivity": 1}, "structure": {"cell": {"a": 3.26, "c": 21.147}, "sites": [["Sc", "6c", 0, 0, 0.3931], ["C", "3a", 0, 0, 0], ["F", "6c", 0, 0, 0.2204]], "relaxed_in": "r²SCAN+rVV10", "starting_structure": "a calculated one from the Alexandria database"}, "ground_state": {"method": "r²SCAN+rVV10", "program": "dft", "energy_above_hull_meV_per_atom": 21, "magnetic_order": "none"}, "notes_on_the_results": {"notes": ["The conductivity would be 11% higher without four-phonon scattering, and 5% lower in the relaxation-time approximation.", "Our own correction for the longest sound waves, which phono3py's mesh samples poorly, gives 6% of the conductivity.", "By the fitted force constants, the lowest optical mode at Γ is 175 cm⁻¹, moving the atoms mostly perpendicular to c, with 68% of its kinetic energy on Sc and 32% on F; and the lowest mode of the waves that double the cell, at q = (0, 0, 3/2), is 29 cm⁻¹, moving the atoms mostly perpendicular to c, with 67% of its kinetic energy on Sc and 24% on F. Under 40 cm⁻¹ the fit can be off by tens of cm⁻¹, and can hide a weak instability. A mode can be low because its atoms are heavy, so these shares needn't show which atom is held most loosely.", "A separate calculation of its harmonic spectrum, by frozen waves, found no imaginary mode at its own wavevectors.", "The remaining notes are on the crystal's structure and ground state.", "The crystal's relaxation began in space group C2/m with 5 atoms in the primitive cell, and ended within 0.03 Å of the higher symmetry of space group R-3m.", "The crystal lies 21 meV per atom above another structure of this formula, one from our own calculations in space group P-3m1."]}, "run_times": {"this_property": ["Drawing of randomly displaced supercells: 1 s on 4 vCPUs (Intel Xeon).", "r²SCAN+rVV10 single point, 90 runs: from 7 s (25 atoms, 12 k-points) to 19 s (30 atoms, 12 k-points) on 4 vCPUs, summing to 18 min.", "r²SCAN+rVV10 single point, 28 runs (30 atoms): from 4 s to 24 s (both of those: 18 k-points) on 16 vCPUs, summing to 3.3 min.", "r²SCAN DFPT permittivity and Born charges with their ground state (5 atoms, 256 k-points, 12×12×12 k-mesh for the density and further k-points of its own for the field's response): 37 s on 16 vCPUs (Intel Xeon).", "phono3py and FourPhonon, phonon Boltzmann transport with three-phonon scattering and randomly sampled four-phonon processes, after a fit of force constants to given forces (5 atoms, 2,601 three-phonon q-points): 2.4 min on 16 vCPUs (AMD EPYC).", "Together these used 2.9 vCPU-hours."]}}